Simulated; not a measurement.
{"formula": "Ca2Ag5Zn5", "space_group": "Pmmm", "property": "relaxed structure and formation energy", "method": {"name": "r²SCAN", "program": "dft", "known_error": "On alloys and other crystals with few anions or none in our tests, it missed measured formation enthalpies by 0.05 eV per atom and volumes by 1.5% on average. Its competing phases and elements may have used any of our builds. Put on one zero, their energies agreed within 0.13 meV per atom in nine of ten, but about one magnetic run in fifty ended in another state."}, "notes": ["A learned potential took the relaxation's first steps, and DFT finished it. No distortion of lower symmetry was looked for, except any that an order of spins or orbitals brings, so the crystal may be unstable against one.", "The hull is built from a list of measured and predicted phases of these elements, in the same method. Most of those were relaxed by a learned potential and then loosely by DFT, which in a few left the potential's cell as it was.", "In our tests the cohesive energies of 22 transition metals missed by 0.4 eV per atom on average, and a compound carries its elements' errors in proportion.", "The states at the Fermi level are averaged over about 0.1 eV.", "A label such as Ca1 counts that element's sites, in the structure's order.", "The formation energy is relative to fcc Ca, fcc Ag and hcp Zn.", "Our list of phases has no other structure of this formula, so none was compared."], "structure": {"cell": {"a": 4.479, "b": 5.307, "c": 9.482}, "sites": [["Ca", "1a", 0, 0, 0], ["Ca", "1g", 0, 0.5, 0.5], ["Ag", "1d", 0.5, 0, 0.5], ["Ag", "2q", 0, 0, 0.3207], ["Ag", "2r", 0, 0.5, 0.1666], ["Zn", "1f", 0.5, 0.5, 0], ["Zn", "4v", 0.5, 0.2502, 0.2457]], "relaxed_in": "r²SCAN", "before_relaxation": {"source": "a calculated one from the Alexandria database", "space_group": "Pmmm", "cell": {"a": 4.528, "b": 5.386, "c": 9.591}, "sites": [["Ca", "1a", 0, 0, 0], ["Ca", "1g", 0, 0.5, 0.5], ["Ag", "1d", 0.5, 0, 0.5], ["Ag", "2q", 0, 0, 0.3212], ["Ag", "2r", 0, 0.5, 0.1655], ["Zn", "1f", 0.5, 0.5, 0], ["Zn", "4v", 0.5, 0.2497, 0.2466]]}}, "values": {"formation_energy_eV_per_atom": -0.226, "energy_above_hull_meV_per_atom": 1, "cohesive_energy_eV_per_atom": 2.38, "band_gap_eV": 0.0, "states_at_fermi_level_per_eV_per_atom": 0.42, "unenhanced_sommerfeld_coefficient_mJ_per_K2_per_mol_of_atoms": 0.99, "density_g_per_cm3": 6.97, "volume_Å3_per_atom": 18.78, "magnetic_order": "none", "dimensions_of_bonding": 3, "is_polar": false, "nearest_neighbours_Å": {"Zn–Zn": 2.65, "Ag–Zn": 2.7, "Ca–Ag": 3.04}, "neighbours": {"Ca1": "6 Ag (2 at 3.04 and 4 at 3.09 Å) and 12 Zn (4 at 3.47 and 8 at 3.49 Å)", "Ca2": "10 Ag (4 at 3.15, 2 at 3.16 and 4 at 3.47 Å) and 8 Zn at 3.55 Å", "Ag1": "4 Zn at 2.75 Å, 4 Ag at 2.81 Å and 4 Ca at 3.47 Å [distorted icosahedron]", "Ag2": "4 Zn at 2.70 Å, 5 Ag (2 at 2.81, 2 at 3.03 and 1 at 3.40 Å) and 3 Ca (1 at 3.04 and 2 at 3.15 Å)", "Ag3": "6 Zn (4 at 2.71 and 2 at 2.74 Å), 3 Ag (2 at 3.03 and 1 at 3.16 Å) and 3 Ca (2 at 3.09 and 1 at 3.16 Å)", "Zn1": "4 Zn at 2.68 Å, 4 Ag at 2.74 Å and 4 Ca at 3.47 Å [distorted icosahedron]", "Zn2": "3 Zn (1 at 2.65, 1 at 2.66 and 1 at 2.68 Å), 5 Ag (2 at 2.70, 2 at 2.71 and 1 at 2.75 Å) and 4 Ca (2 at 3.49 and 2 at 3.55 Å) [distorted icosahedron]"}, "lowest_mixture_of_other_formulas": [{"formula": "CaAg2Zn3", "space_group": "P6/mmm", "share_of_atoms": 0.782, "formation_energy_eV_per_atom": -0.238, "structure_is_from": "Alexandria"}, {"formula": "Ca2Ag7", "space_group": "Cmcm", "share_of_atoms": 0.135, "formation_energy_eV_per_atom": -0.218, "structure_is_from": "the Materials Project"}, {"formula": "CaAg8Zn4", "space_group": "I4/mmm", "share_of_atoms": 0.083, "formation_energy_eV_per_atom": -0.14, "structure_is_from": "OQMD"}], "energy_above_that_mixture_meV_per_atom": 1}, "notes_on_the_results": {"notes": ["The relaxed crystal is itself among the listed phases, one from Alexandria.", "No lower state came from starting with parallel spins."]}, "run_times": {"relaxation_and_ground_state": ["The learned potential PET-MAD, first guess at the structure, which DFT may not use (12 atoms): 10 s on 4 vCPUs (Intel Xeon).", "r²SCAN single point, 5 runs (12 atoms): from 16 s (144 k-points, light settings) to 35 s (392 k-points) on 4 vCPUs (AMD EPYC), summing to 2.1 min.", "r²SCAN relaxation, 2 runs (12 atoms, 4 steps): 11 s (180 k-points) and 23 s (392 k-points) on 16 vCPUs (AMD EPYC).", "r²SCAN single point with band energies (12 atoms, 210 k-points, bands at 195 k-points): 15 s on 16 vCPUs (AMD EPYC).", "Together these used 22 vCPU-minutes."]}}